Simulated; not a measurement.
{"formula": "WCrMn2Fe2Al2", "space_group": "P-4m2", "property": "magnetocrystalline anisotropy and orbital moments", "method": {"name": "r²SCAN with spin–orbit coupling, in the projected form, by second variation, summed by tetrahedra, without the spins' canting", "program": "dft", "known_error": "On 20 ferromagnetic metals in our tests, given their measured structures and orders, it had the measured easy direction for 16 and the anisotropy constant within a factor of two for 10, but another order can reverse its sign. r²SCAN has no unique form for spins that can tilt. On 60 random magnets with small cells, in the DFT code but with smearing, older PAW data and coarser k-meshes, the spin–orbit part in its multicollinear form, which we trust less, differed from the projected form's by a median of 21%, and had the other sign for 6."}, "notes": ["In the calculated order, spins are opposed in all of the Cr–Mn pairs at 2.58 Å and in all of the Cr–Fe pairs at 2.63 Å. The real crystal's pattern can be another.", "With so heavy an element, second variation can be a third off a self-consistent result.", "The anisotropy is for 0 K, and includes the dipolar energy. We haven't tested the orbital moments against measurements.", "The remaining notes are on the crystal's structure and ground state.", "r²SCAN puts the magnetic metals Cr, Fe and Co too low in energy beside many of their compounds, so one that has been made can seem unstable, most of all where that element is among its competing phases.", "r²SCAN can give a metal moments that are too large, or that the real one lacks, and can choose the wrong order."], "values": {"anisotropy_constant_MJ_per_m3": -1.2, "anisotropy_energy_meV_per_magnetic_atom": -0.16, "easy_plane_at_right_angles_to": "c", "direction_is_clear_of_the_k_point_error": true, "orbital_moments_μB": {"spins along c": {"Cr": -0.02, "Mn": 0.031, "Fe": 0.101}, "spins along a": {"Cr": -0.022, "Mn": 0.023, "Fe": 0.08}}}, "structure": {"cell": {"a": 4.184, "c": 6.2}, "sites": [["W", "1a", 0, 0, 0], ["Cr", "1c", 0.5, 0.5, 0.5], ["Mn", "2g", 0, 0.5, 0.2554], ["Fe", "2g", 0, 0.5, 0.7583], ["Al", "1b", 0.5, 0.5, 0], ["Al", "1d", 0, 0, 0.5]], "relaxed_in": "r²SCAN", "starting_structure": "a calculated one from the Open Quantum Materials Database"}, "ground_state": {"method": "r²SCAN", "program": "dft", "energy_above_hull_meV_per_atom": 112, "magnetic_order": "antiferromagnetic"}, "notes_on_the_results": {"notes": ["Spin–orbit coupling is added to the collinear state by second variation. In r²SCAN the spin moments within atomic spheres are Cr ±2.96, Mn ±3.27, Fe ±2.61 μB. The magnetic atoms are taken to be those of Cr, Mn and Fe.", "The spins lie in the plane at right angles to c. Along c they cost 0.163 meV per magnetic atom more, so K = −1.20 MJ/m³, to within about 0.04 from the k-points and how they are summed.", "In meV per magnetic atom, the energy along a less that along c is made of −0.118 from spin–orbit coupling in second variation with smearing, +0.011 from removing the smearing and −0.056 from the dipolar fields between the atoms (without a sample's shape). Half the change in each element's spin–orbit energy is W −0.197, Cr −0.062, Mn +0.019, Fe +0.100, Al +0.001. That splits what two elements cause together equally between them, and would add up to the first part if second order were exact.", "Orbital moments are means over a site's atoms, projected on orthogonalised (Löwdin) atomic orbitals, in second variation, and positive where parallel to the atom's spin.", "The dipolar part is summed over the spin density of the run without spin–orbit coupling. It leaves out each atom's field on itself, taking an atom to be all the points that lie nearest to it. With touching spheres as the atoms, it would be −0.055 meV per magnetic atom, in place of −0.056.", "In its projected form, r²SCAN sees the spin density only along the direction that is being tested, so a tilt of the spins away from that direction has no exchange field. Symmetry lets the spins cant when they lie along some of these directions. The projected form leaves out the energy of that canting, which can exceed the whole anisotropy, and reverse its sign.", "The finest k-mesh has 1,944 points. The directions' energies are summed on it by tetrahedra, which have no smearing but converge more slowly with the k-mesh. The density, the spin and orbital moments and the elements' shares have a Gaussian smearing of 0.1 eV. The PAW data and the cutoff, of 561 eV, are the defaults of the DFT code."]}, "run_times": {"this_property": ["r²SCAN single point (16 atoms, 243 k-points, spin-polarised): 46 s on 8 vCPUs (Intel Xeon).", "NumPy and SciPy, dipolar sum over the spin density: 9 s on 8 vCPUs (Intel Xeon).", "r²SCAN single point with force-theorem magnetic anisotropy, continued from the converged state (16 atoms, 243 k-points, 1,944-point k-mesh for the non-self-consistent bands, spin-polarised): 6.2 min on 8 vCPUs (Intel Xeon).", "Together these used 57 vCPU-minutes."]}}